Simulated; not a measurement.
{"formula": "SrCoGe2", "space_group": "Cmcm", "property": "orbital make-up of the electronic states", "method": {"name": "r²SCAN, with Löwdin's projections of the states", "program": "our DFT code", "known_error": "In our tests on 61 crystals, our DFT code and VASP agreed within 0.05 eV on a centre and 1 point on a share nine times in ten, but another choice of orbitals often changes a share by 10 to 60% of itself, and typically moves a centre by 0.1 eV, or by 0.3 for an early metal's d and 0.7 for a metal's p."}, "notes": ["Our DFT code projects the states on free atoms' orbitals, made orthogonal by Löwdin's method, and our own script averages over energy, so counts and shares are approximate.", "A shell's centre is the mean energy of the middle 80% of its filled states, over all its element's atoms, and its marks are the means around their 10% and 90% points. Its count includes its share of the bonds, so a formally empty shell has one too.", "Energies are from the Fermi level, and states are counted down to −12 eV, or −17 for Ge 4s and Ge 4p. A shell may have gaps between its marks, so its centre is a mean and needn't be a level. Weight in a distant band can pull a mark far out, and the centre too.", "Densities of states are of both spins, and are converged to about 5%, except beside narrow peaks and in dips. Those at the Fermi level are averaged over about 0.1 eV, so beside a steep edge they take in its tail.", "The rest of the states lies in shells that aren't named, such as most elements' outer s, or in no orbital, as between the atoms. Most metals' empty p shells aren't projected on, so their neighbours' counts and shares take in part of that weight.", "The empty d shell of Sr is projected on for the shares, and not for the counts.", "The d shell of Sr is wide enough to take in part of the neighbours' states, so its weight at the Fermi level can be too high.", "The remaining notes are on the crystal's structure and ground state.", "r²SCAN puts the magnetic metals Cr, Fe and Co too low in energy beside many of their compounds, so one that has been made can seem unstable, most of all where that element is among its competing phases."], "caution": "The crystal's structure or ground state is in some doubt; see the notes after the results.", "structure": {"cell": {"a": 4.455, "b": 16.88, "c": 4.193}, "sites": [["Sr", "4c", 0, 0.1062, 0.25], ["Co", "4c", 0, 0.316, 0.25], ["Ge", "4c", 0, 0.454, 0.25], ["Ge", "4c", 0, 0.75, 0.25]], "relaxed_in": "r²SCAN", "starting_structure": "a calculated one from the Alexandria database"}, "values": {"filled_shells": {"Co 3d": {"electrons_per_atom": 8.0, "centre_eV": -1.52, "lower_mark_eV": -3.1, "upper_mark_eV": -0.5}, "Ge 4s": {"electrons_per_atom": 1.5, "centre_eV": -8.59, "lower_mark_eV": -10.5, "upper_mark_eV": -4.6}, "Ge 4p": {"electrons_per_atom": 3.1, "centre_eV": -2.73, "lower_mark_eV": -6.2, "upper_mark_eV": -0.7}}, "states_at_the_fermi_level_per_eV_per_atom": 0.51, "mean_states_per_eV_per_atom_in_ranges_from_the_fermi_level": {"−1.5 to 0 eV": 1.02, "−0.3 to 0 eV": 0.7, "0 to 0.3 eV": 0.51, "0 to 1.5 eV": 0.45}, "shares_at_the_fermi_level_percent": {"Co 3d": 48, "Ge 4p": 29, "Sr 4d": 15, "Ge 4s": 3, "the rest": 5}, "states_at_the_fermi_level_per_eV_per_atom_of_its_element": {"Sr 4d": 0.31, "Co 3d": 0.98, "Ge 4s": 0.03, "Ge 4p": 0.3}}, "ground_state": {"method": "r²SCAN", "program": "our DFT code", "energy_above_hull_meV_per_atom": 61, "magnetic_order": "antiferromagnetic"}, "notes_on_the_results": {"notes": ["Within 1.5 eV of the Fermi level the density of states, per eV and atom and averaged over about 0.1 eV, is highest (1.45) at the lower end of that range. Within 1.5 eV of the Fermi level it is lowest (0.33) at the upper end of that range.", "The remaining notes are on the crystal's structure and ground state.", "Only some starts reach its moments, and DFT often gives such a metal moments that the real one lacks, so this one's may not be real.", "In its magnetic order, a distortion strains the crystal by up to 0.3% and shifts atoms by up to 0.04 Å, which is averaged out in the structure that is given."]}, "run_times": {"this_property": ["Our DFT code, r²SCAN single point with density of states, 2 runs (16 atoms, 180 k-points, 1,024-point k-mesh for the density of states, spin-polarised): 1.7 to 2.1 min each on 16 vCPUs (AMD EPYC).", "Of these, the runs added for the analysis of the shells (methods run: r²SCAN) used 34 vCPU-minutes.", "Of these, the runs added for the analysis of the Fermi level (methods run: r²SCAN) used 27 vCPU-minutes.", "A calculation may also rest on runs that weren't added for it."]}}